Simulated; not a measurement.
{"formula": "La2O2(SO4)", "space_group": "C2/c", "property": "point defect", "of": {"defect": "interstitial H"}, "method": {"name": "r²SCAN supercell at one k-point, searched from several starting structures in PBEsol, corrected for its size, and set against HSE06's band edges", "program": "VASP 6.6.1, with our DFT code for the band edges and the permittivity, and pydefect 0.10.1 for the correction", "known_error": "Hydrogen's levels were 0.07 eV from measured ones on average in eight semiconductors, though in wide gaps it came out deep where a shallow state is also seen; formation energies were 0.5 eV off for Schottky and Frenkel pairs, nearly all in halides, and a like calculation of neutral oxygen vacancies was 0.8 eV off."}, "notes": ["Charges from +1 to −1 were calculated, in a supercell of 72 atoms whose images lie 9.6 Å apart. There, at one mean-value k-point, away from Γ, VASP relaxed eleven defect structures with PBEsol, and then, with r²SCAN, the best at each charge that the defect held. A relaxation stops, often at its first step in the second functional, once it is predicted to gain under 4 meV more in the first or 8 meV in the second, and that gain is counted. One that runs out of steps may have up to 50 meV left. The size correction (after Kumagai and Oba) uses a static permittivity of 10.3 to 17.3 by axis.", "Only its likeliest places were calculated, so a lower one may have been missed. Only the nearest neighbours are listed, so longer bonds may be left out. HSE06 often makes so wide a gap too narrow, by a few tenths of an eV or, in the widest, by over 2 eV, so levels may lie further from one edge or both than is given, and one just inside the true gap may be missed. The edges' error also passes into the formation energies of charged states, and of those with a shallow or localised carrier.", "The remaining notes are on the crystal's structure and ground state.", "The gap in r²SCAN is typically 20 to 30% too narrow, by our tests."], "caution": "Some of these results are doubtful; see the notes after them.", "values": {"host_band_gap_eV": 6.79, "stable_charges": [1, -1], "transition_levels": [{"charges": "+1/-1", "above_valence_band_eV": 4.32, "below_conduction_band_eV": 2.48}], "formation_energy_with_fermi_level_at_valence_band_top_eV": {"+1": -1.93, "-1": 6.71}, "formation_energy_with_fermi_level_in_mid_gap_eV": 1.47, "growth_for_these_energies": {"favours_the_defect": "most", "chemical_potentials_from_elements_at_0_K_eV": {"H": -0.71}, "in_equilibrium_with": ["H₂ gas at 1000 K and 1 bar"]}}, "structure": {"cell": {"a": 14.409, "b": 4.288, "c": 8.389, "beta": 107.05}, "sites": [["La", "8f", 0.1673, 0.0057, 0.0836], ["S", "4e", 0, 0.442, 0.25], ["O", "8f", 0.001, 0.2387, 0.3941], ["O", "8f", 0.0888, 0.3657, 0.7931], ["O", "8f", 0.2473, 0.4869, 0.6236]], "relaxed_in": "r²SCAN", "starting_structure": "a calculated one from the Materials Project"}, "ground_state": {"method": "r²SCAN", "program": "our DFT code", "energy_above_hull_meV_per_atom": 0, "magnetic_order": "none"}, "notes_on_the_results": {"notes": ["Aligned by the mean electrostatic potential, HSE06's valence-band top lies 0.68 eV below r²SCAN's, and its conduction-band bottom 0.79 eV above r²SCAN's, whose gap is 5.33 eV with the supercell's settings. Unless it is said below, a deep level stays put while those edges move, so its depth changes by that edge's shift.", "The level (+1/−1) takes more than one electron at once (negative U), and there the charge 0 lies 1.35 eV higher.", "At a charge of +1, it has 1 O at 1.00 Å. At a charge of −1, it has 1 S at 1.36 Å, and one O atom has moved 0.7 Å away from it.", "Much of the conduction-band bottom lies on La, whose 4f levels r²SCAN misplaces, so the defect's levels are less sure than usual.", "With the Fermi level at the valence-band top, the formation energy is 3.74 eV at a charge of 0. By these runs that charge is never stable.", "H₂ is taken as no richer than at 1000 K and 1 bar, and all else is at 0 K. Steam and hydrogen's other gaseous compounds are counted only as solids at 0 K, so in a crystal that hydrogen reduces easily the true formation energy is higher. With the Fermi level less than 1.93 eV above the valence-band top, or less than 0.09 eV below the conduction-band bottom, its energy is below zero, so it would form until it had pushed the Fermi level back."]}, "run_times": {"this_property": ["Our DFT code, r²SCAN single point (18 atoms, 36 k-points): 9 s on 4 vCPUs (AMD EPYC).", "Our DFT code, HSE06 single point with band energies (18 atoms, 30 k-points, bands at 3 k-points): 90 s on 16 vCPUs (AMD EPYC).", "Our DFT code, r²SCAN single point with band energies (18 atoms, 80 k-points, bands at 4 k-points): 16 s on 4 vCPUs (AMD EPYC).", "Our DFT code, r²SCAN DFPT Γ-point phonons, permittivity and Born charges with their ground state (18 atoms, 36 k-points, further k-points of its own for the field's response): 34 s on 16 vCPUs (AMD EPYC).", "pydefect, finite-size charge corrections, 11 runs: 2 to 3 s each on 4 vCPUs (AMD EPYC), summing to 31 s.", "Its runs, timed or not, include those on the perfect crystal, and any on an element, but not those behind its hull of competing phases."]}}